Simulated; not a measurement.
{"material": "amorphous SiO₂/largely crystalline HfO₂ with an oxide layer of 75% Sn and 25% Ti", "family": "dipole layers between amorphous silica and largely crystalline hafnia", "design": {"dopant": "Ti", "codopant": "Sn", "share": 75}, "added_cations_1e14_per_cm2": {"Sn": 5.44, "Ti": 1.81}, "method": "Learned potentials made this structure. NEP89 quenched the two films, and PET-MAD relaxed them, and then, with every mass set to 25 u, melted the middle of the stack at 5000 K, held it at 3200 K for 4.5 ps, cooled it to 1400 K in 9 ps and then to 100 K, and relaxed it. r²SCAN at 500 eV (PAW, Γ point, dipole correction) then relaxed it for up to 12 steps, towards 0.12 eV/Å. Atoms tagged 0 stayed where the potentials put them, and those tagged 2 moved as one body. The undoped stacks' and crystalline oxides' values were calculated beforehand in the DFT code, with the same PAW files. A threshold shift is the vacuum step of a blank, which is the same stack with a layer of HfO₂, less this stack's.", "check_against_measurements": "This method missed its check: for six elements, differences between mean shifts were 0.32 V off, where 0.25 was allowed and predicting no change gives 0.44. That supports a large change's direction, and not its size. The other quantities are unchecked. No measured shift was compared for Sn. Measured with Ti alone, in other stacks: about +0.25 V for 1 nm of its oxide (Maeng et al., Applied Physics Letters 96, 082905, 2010).", "limits": "There is no silicon channel, gate metal or fixed charge, and the layer was put at the interface by hand. The potentials have no explicit long-range electrostatics. PET-MAD's energies favour large dipoles more than r²SCAN's do, so it probably exaggerates differences between layers. The slab's free faces can set its gap. The melt's height is fixed by an assumed volume for each oxide, which the added thickness mostly repeats.", "note": "This is one small glass. Its step scatters from glass to glass by 0.6 to 1.2 V, depending on the layer, so only the mean of many is a prediction. A state's shares are as the DFT code divides it among the atoms, and another division would give other shares.", "zero_of_the_shifts": "The blank only adds HfO₂ to HfO₂, which should shift nothing, yet its vacuum step lies 0.26 ± 0.05 V from that of the stack with no layer, for an unknown cause. So the zero of these shifts is unsure by about that much, and those from the blank were mostly more negative than the measured ones. This layer's mean shift is negative from the blank and positive from the stack with no layer, so the calculation doesn't show which way it moves a threshold.", "threshold_shift_of_all_cells_V": {"mean": -0.177, "standard_error": 0.064, "cells": 120, "mean_from_the_stack_with_no_layer": 0.059}, "r2SCAN": {"vacuum_step_hafnia_less_silica_eV": -1.288, "slab_gap_eV": 3.256, "highest_filled_state_shares": {"O": 0.94, "Si": 0.0, "Hf": 0.03, "Ti": 0.01, "Sn": 0.02}, "lowest_empty_state_shares": {"O": 0.51, "Si": 0.03, "Hf": 0.01, "Ti": 0.14, "Sn": 0.3}, "threshold_shift_V": -0.352, "largest_force_left_eV_per_angstrom": 0.113, "dopants": {"Sn": {"effective_coordination_number": 4.17, "oxygen_bond_angstrom": 1.958, "share_of_its_oxygens_on_Si": 0.65, "share_of_its_oxygens_on_Hf": 0.26}, "Ti": {"effective_coordination_number": 3.97, "oxygen_bond_angstrom": 1.84, "share_of_its_oxygens_on_Si": 0.12, "share_of_its_oxygens_on_Hf": 0.5}}, "Si_O_Si_bridges": 39, "oxygens_on_one_Si": 18, "O_O_bonds": 0}, "HSE06_on_that_structure": {"vacuum_step_hafnia_less_silica_eV": -1.373, "slab_gap_eV": 4.412}, "structure_from_the_learned_potentials": {"cell_angstrom": [10.5, 10.5, 29.0], "elements": "O O Si O Si O Si O O O O Si O Si O O Si O O O O O O Si O O O O Si O O O Si Si Si O O Si O O Si O Si O O Si Si O O Si O Si Si O Si Si O O O O O O O O O O O Si O O Si Si O O Hf Hf O O O Hf Hf O O O O Hf Hf O Hf O Hf Hf O O O O O O O Hf Hf O O O O O O O O O Hf Hf O O O Hf Hf O O Hf O Hf O O O O Hf O Hf Hf O Hf Hf O O O O O Hf O Hf O O O O Ti O Sn Sn O O Sn O Sn O O O O O Sn Sn O O O O O Ti O", "tags": "000011001110110101010000001100001000010110110011101011110100011001001010111221221112122122212111212211112111122112121222212221112221122212121221111111111111111111111111", "positions_angstrom": [[2.664, 7.051, 7.322], [5.564, 3.476, 7.793], [6.219, 0.589, 6.823], [2.446, 10.055, 8.733], [4.434, 4.113, 11.698], [7.181, 9.901, 10.055], [6.163, 3.412, 6.293], [1.375, 8.033, 5.289], [5.933, 0.329, 12.865], [6.744, 6.558, 9.892], [3.974, 9.551, 11.261], [8.824, 4.387, 7.111], [5.582, 5.255, 11.952], [10.306, 1.329, 10.451], [7.292, 1.156, 7.935], [9.88, 8.028, 12.028], [5.41, 6.345, 5.799], [4.013, 7.035, 9.704], [6.736, 7.254, 5.49], [0.123, 10.361, 9.832], [0.376, 8.959, 7.541], [8.032, 5.595, 7.791], [9.531, 3.603, 8.351], [0.558, 3.048, 8.373], [3.46, 4.846, 8.372], [6.916, 9.828, 6.089], [3.918, 3.523, 15.762], [6.328, 1.713, 10.616], [0.179, 8.973, 5.942], [4.008, 6.889, 5.105], [3.392, 2.081, 8.394], [5.607, 4.732, 5.476], [1.703, 5.527, 12.51], [7.649, 8.38, 6.281], [3.836, 6.4, 8.249], [9.908, 4.815, 5.97], [5.872, 1.86, 5.826], [2.668, 2.642, 16.2], [5.21, 6.528, 7.398], [1.29, 8.083, 9.907], [8.173, 3.329, 16.321], [7.77, 8.082, 7.891], [6.733, 6.315, 11.508], [9.325, 6.859, 9.711], [9.162, 8.438, 5.643], [3.307, 0.58, 7.771], [7.961, 6.798, 8.843], [1.079, 10.214, 16.365], [3.696, 9.232, 15.379], [0.934, 4.253, 5.865], [2.912, 4.548, 12.003], [4.21, 3.451, 8.657], [7.389, 0.97, 9.586], [2.415, 6.996, 12.588], [1.013, 9.348, 8.956], [6.139, 1.872, 12.241], [0.987, 2.714, 5.243], [4.553, 3.585, 10.202], [1.383, 4.032, 7.394], [1.86, 5.415, 5.232], [4.829, 0.07, 7.519], [0.778, 2.559, 9.924], [8.796, 1.613, 9.982], [2.594, 0.757, 6.316], [7.766, 3.491, 6.311], [10.356, 1.103, 12.043], [0.278, 0.039, 5.436], [2.464, 6.873, 5.702], [8.269, 5.92, 11.909], [0.528, 1.597, 7.625], [9.643, 6.62, 11.296], [1.073, 1.298, 6.095], [8.706, 2.092, 15.461], [5.389, 1.726, 18.358], [8.876, 5.265, 19.805], [2.559, 8.72, 23.474], [1.089, 8.723, 22.08], [2.58, 1.523, 15.053], [9.06, 8.731, 21.873], [2.561, 1.718, 23.473], [8.875, 8.774, 19.747], [10.188, 10.494, 20.223], [7.757, 7.045, 20.118], [1.413, 10.471, 23.895], [8.545, 9.816, 13.868], [2.56, 5.216, 23.471], [10.477, 3.469, 22.358], [2.694, 2.073, 17.77], [7.814, 5.222, 23.458], [3.858, 6.969, 23.844], [5.223, 6.97, 22.368], [3.813, 1.692, 19.689], [3.857, 10.469, 23.849], [8.179, 2.725, 17.878], [6.55, 3.765, 16.348], [10.364, 8.715, 18.382], [9.06, 1.72, 21.876], [4.983, 3.467, 20.24], [1.092, 5.219, 22.075], [5.221, 10.47, 22.371], [3.552, 5.214, 19.806], [7.52, 8.63, 18.183], [2.568, 8.263, 17.889], [4.99, 6.978, 20.134], [3.806, 8.724, 21.888], [4.928, 5.055, 18.254], [10.228, 6.947, 20.189], [0.677, 6.867, 16.446], [4.953, 10.414, 20.197], [6.335, 8.721, 22.075], [5.224, 3.469, 22.368], [1.086, 3.516, 18.594], [10.268, 3.496, 20.239], [6.338, 1.718, 22.081], [7.705, 3.455, 20.184], [10.479, 6.97, 22.357], [3.62, 8.694, 19.736], [9.11, 6.974, 23.826], [6.667, 10.468, 23.893], [7.812, 8.722, 23.46], [9.063, 5.222, 21.873], [6.379, 7.013, 18.585], [1.413, 3.47, 23.895], [9.109, 10.473, 23.836], [3.809, 1.717, 21.887], [2.515, 10.479, 19.542], [0.923, 10.412, 18.328], [2.456, 7.002, 20.057], [7.815, 1.719, 23.464], [10.475, 10.473, 22.361], [3.858, 3.466, 23.844], [6.308, 10.357, 18.071], [8.995, 1.824, 19.732], [6.338, 5.222, 22.074], [6.668, 3.474, 23.889], [1.416, 6.968, 23.889], [4.966, 8.764, 18.125], [9.108, 3.472, 23.829], [0.998, 6.892, 18.456], [3.809, 5.216, 21.888], [6.384, 3.538, 18.664], [1.091, 1.721, 22.079], [6.669, 6.972, 23.888], [7.764, 0.24, 19.443], [2.26, 5.212, 18.271], [2.201, 10.25, 15.011], [10.273, 5.127, 18.319], [0.364, 5.166, 15.655], [10.142, 9.784, 12.787], [4.871, 2.816, 12.573], [7.446, 5.319, 18.354], [4.954, 5.1, 16.196], [1.439, 9.663, 13.486], [7.529, 0.827, 14.554], [1.106, 4.981, 13.88], [6.604, 0.209, 16.18], [2.505, 3.359, 20.017], [0.046, 1.71, 18.358], [5.744, 6.928, 16.55], [5.898, 9.421, 11.469], [2.89, 7.975, 10.991], [3.447, 6.351, 15.744], [1.254, 3.512, 16.392], [0.44, 5.644, 11.459], [7.398, 2.277, 13.145], [9.0, 4.636, 15.885], [3.91, 7.905, 16.531], [6.328, 7.711, 12.234]]}, "structure_after_r2SCAN": {"cell_angstrom": [10.5, 10.5, 29.0], "elements": "O O Si O Si O Si O O O O Si O Si O O Si O O O O O O Si O O O O Si O O O Si Si Si O O Si O O Si O Si O O Si Si O O Si O Si Si O Si Si O O O O O O O O O O O Si O O Si Si O O Hf Hf O O O Hf Hf O O O O Hf Hf O Hf O Hf Hf O O O O O O O Hf Hf O O O O O O O O O Hf Hf O O O Hf Hf O O Hf O Hf O O O O Hf O Hf Hf O Hf Hf O O O O O Hf O Hf O O O O Ti O Sn Sn O O Sn O Sn O O O O O Sn Sn O O O O O Ti O", "tags": "000011001110110101010000001100001000010110110011101011110100011001001010111221221112122122212111212211112111122112121222212221112221122212121221111111111111111111111111", "positions_angstrom": [[2.664, 7.051, 7.322], [5.564, 3.476, 7.793], [6.219, 0.589, 6.823], [2.446, 10.055, 8.733], [4.533, 4.121, 11.682], [7.28, 9.9, 10.042], [6.163, 3.412, 6.293], [1.375, 8.033, 5.289], [6.082, 0.333, 12.885], [6.816, 6.598, 9.913], [4.149, 9.645, 11.135], [8.824, 4.387, 7.111], [5.745, 5.197, 11.931], [10.331, 1.343, 10.455], [7.292, 1.156, 7.935], [9.966, 8.113, 12.053], [5.41, 6.345, 5.799], [4.043, 7.047, 9.689], [6.736, 7.254, 5.49], [0.1, 10.387, 9.791], [0.376, 8.959, 7.541], [8.032, 5.595, 7.791], [9.531, 3.603, 8.351], [0.558, 3.048, 8.373], [3.46, 4.846, 8.372], [6.916, 9.828, 6.089], [4.616, 3.838, 15.636], [6.359, 1.687, 10.622], [0.179, 8.973, 5.942], [4.008, 6.889, 5.105], [3.392, 2.081, 8.394], [5.607, 4.732, 5.476], [1.873, 5.676, 12.483], [7.649, 8.38, 6.281], [3.836, 6.4, 8.249], [9.908, 4.815, 5.97], [5.872, 1.86, 5.826], [3.401, 2.909, 16.097], [5.21, 6.528, 7.398], [1.321, 8.131, 9.93], [8.826, 3.508, 16.217], [7.77, 8.082, 7.891], [6.834, 6.324, 11.52], [9.391, 6.904, 9.71], [9.162, 8.438, 5.643], [3.307, 0.58, 7.771], [8.018, 6.809, 8.846], [1.812, 10.496, 16.339], [4.273, 9.496, 15.236], [0.934, 4.253, 5.865], [3.047, 4.666, 11.966], [4.21, 3.451, 8.657], [7.43, 0.976, 9.585], [2.572, 7.15, 12.523], [1.001, 9.367, 8.952], [6.192, 1.868, 12.251], [0.987, 2.714, 5.243], [4.601, 3.577, 10.188], [1.383, 4.032, 7.394], [1.86, 5.415, 5.232], [4.829, 0.07, 7.519], [0.796, 2.572, 9.916], [8.815, 1.652, 10.016], [2.594, 0.757, 6.316], [7.766, 3.491, 6.311], [10.463, 1.102, 12.034], [0.278, 0.039, 5.436], [2.464, 6.873, 5.702], [8.382, 5.991, 11.916], [0.528, 1.597, 7.625], [9.751, 6.7, 11.302], [1.073, 1.298, 6.095], [9.196, 2.306, 15.236], [6.218, 2.046, 18.344], [9.758, 5.566, 19.735], [3.508, 9.018, 23.408], [2.037, 9.021, 22.014], [3.234, 1.783, 14.961], [10.008, 9.029, 21.807], [3.51, 2.016, 23.407], [9.744, 9.1, 19.688], [11.111, 10.803, 20.164], [8.671, 7.354, 20.017], [2.362, 10.769, 23.828], [8.835, 9.947, 13.955], [3.509, 5.514, 23.405], [11.425, 3.767, 22.292], [3.5, 2.339, 17.673], [8.762, 5.52, 23.392], [4.807, 7.267, 23.777], [6.172, 7.268, 22.302], [4.678, 1.998, 19.65], [4.805, 10.767, 23.782], [8.933, 2.89, 17.763], [7.234, 4.012, 16.342], [11.238, 9.024, 18.36], [10.008, 2.018, 21.81], [5.888, 3.792, 20.202], [2.04, 5.517, 22.009], [6.169, 10.768, 22.304], [4.428, 5.512, 19.764], [8.368, 8.968, 18.125], [3.393, 8.606, 17.835], [5.909, 7.276, 20.056], [4.754, 9.022, 21.822], [5.738, 5.322, 18.188], [11.156, 7.187, 20.115], [1.435, 7.174, 16.402], [5.893, 10.684, 20.103], [7.284, 9.02, 22.008], [6.173, 3.767, 22.301], [1.963, 3.794, 18.534], [11.177, 3.807, 20.168], [7.286, 2.017, 22.015], [8.618, 3.751, 20.092], [11.427, 7.269, 22.29], [4.509, 8.977, 19.688], [10.059, 7.272, 23.76], [7.616, 10.766, 23.826], [8.761, 9.02, 23.393], [10.012, 5.52, 21.807], [7.258, 7.324, 18.471], [2.362, 3.768, 23.828], [10.057, 10.771, 23.77], [4.758, 2.015, 21.821], [3.423, 10.784, 19.51], [1.805, 10.724, 18.311], [3.365, 7.313, 20.005], [8.763, 2.017, 23.397], [11.424, 10.771, 22.294], [4.806, 3.764, 23.777], [7.106, 10.655, 18.143], [9.866, 2.124, 19.672], [7.286, 5.52, 22.007], [7.617, 3.772, 23.823], [2.364, 7.266, 23.823], [5.799, 9.044, 18.046], [10.056, 3.77, 23.763], [1.87, 7.206, 18.383], [4.758, 5.514, 21.821], [7.23, 3.844, 18.61], [2.04, 2.019, 22.012], [7.618, 7.27, 23.821], [8.658, 0.517, 19.457], [3.094, 5.512, 18.254], [2.767, 10.513, 14.883], [11.096, 5.383, 18.17], [0.97, 5.437, 15.773], [10.418, 9.815, 12.866], [4.908, 2.8, 12.553], [8.293, 5.607, 18.306], [5.681, 5.382, 16.152], [1.749, 9.851, 13.493], [7.888, 1.041, 14.528], [1.384, 5.203, 13.91], [7.096, 0.465, 16.212], [3.408, 3.636, 19.947], [0.891, 2.006, 18.298], [6.538, 7.189, 16.48], [6.047, 9.431, 11.497], [2.991, 8.12, 10.914], [4.21, 6.691, 15.732], [2.013, 3.798, 16.358], [0.566, 5.749, 11.48], [7.454, 2.374, 13.116], [9.645, 4.82, 15.823], [4.694, 8.262, 16.446], [6.363, 7.695, 12.267]]}, "run_times": ["melt and quench of 2 cells with the learned potential PET-MAD, 64 runs (168 atoms): 2,033 to 5,583 s each on 4 vCPUs (AMD EPYC, Intel Xeon).", "r²SCAN relaxation, 127 runs (168 atoms): 109 to 1,089 s each on 16 vCPUs (AMD EPYC, Intel Xeon).", "HSE06 single point, 3 runs (168 atoms): 490 to 1,494 s each on 16 vCPUs (AMD EPYC, Intel Xeon)."]}